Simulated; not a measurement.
{"material": "amorphous Hf₀.₅Zr₀.₅O₁.₄₅N₀.₃₆ on Si", "family": "amorphous insulators on silicon, germanium and other cubic channels", "design": {"channel": "Si", "host": "Zr", "guest": "Hf", "share": 0.5, "nitrogen": 0.2}, "what": "one periodic stack of amorphous Hf₀.₅Zr₀.₅O₁.₄₅N₀.₃₆ and Si(001), with two interfaces", "formula": "Hf20Zr20N18O69Si88", "method": "A stack is periodic, with two abrupt interfaces on Si(001), and has no native oxide, interlayer, hydrogen or fixed charge. The insulator has just enough extra anions to take the electrons of the faces' cut bonds. The insulator was melted and quenched between the faces by the learned potential PET-MAD, with every mass set to 25 u, under restraints that keep the channel whole, its back bonds free of anions, the anions apart and the film unpolarised. Then r²SCAN relaxed it for up to about eight steps at one k-point, with the channel's inner planes held, and lined up the two sides by the potentials at their atoms. The insulator's edges are medians over 6 cells of the glass alone, which PET-MAD quenched and r²SCAN relaxed. They are from PBE0 with 1/ε∞ of exact exchange, in one snapshot of PET-MAD's zero-point and 300 K vibrations. The channel's edges are HSE06's at r²SCAN's lattice, with the valence edge raised as spin–orbit coupling raises r²SCAN's. The code is our DFT code, but for the channel's lattice and spin–orbit shift and the glass's ε∞, which are VASP's.", "check_against_measurements": {"summary": "This method failed its check, against internal photoemission from one group on 12 channels and photoemission from seven groups on silicon. Between channels, a change in the insulator's conduction edge over the channel's valence edge was 0.68 eV off (root mean square), where 0.5 was allowed and predicting no change gives 0.70. A change of insulator was 0.69 eV off for electrons, against 0.64, and 0.87 for holes, against 0.92. Without silica, both were about twice as far off as predicting no change. Against internal photoemission, the conduction edges of insulators other than silica lay 0.5 eV too low on silicon, on average, and 0.5 eV too high on germanium. Barriers for holes were 0.7 eV too high on average, and Al₂O₃'s and HfO₂'s on silicon 0.9 to 2.3 eV too high. Nine of the alloy channels weren't compared, SiGe among them. The channel's gap, which the barrier for electrons subtracts, is unchecked, as are the density, the permittivity and the bonds.", "properties": {}}, "caveats": ["The potential feels no long-range field, and it sets where the ions near the interface end up, and so the interface's dipole. Melting eight pairs again in r²SCAN moved their mean barriers by up to 0.7 eV, and the standard errors leave that out.", "A stack has a gap if r²SCAN gives it over 0.3 eV at its one k-point. The others are averaged in, and the mean is unsound if they are the majority.", "By our own rule, a cell is partly crystallised if its cations' strongest Bragg peak is over half a perfect crystal's. Glassy ones have 0.15 to 0.4 of it, and some lie between.", "The hybrid's gaps of these glasses can miss those of real films by about 2 eV either way. Silica's is 9.9 eV against a measured 8.9 (Afanas'ev and Stesmans, 2000)."], "against_photoemission": "This very pair wasn't compared. In the check's Al₂Hf₂O₇ on Si, the insulator's conduction edge over the channel's valence edge is 0.76 eV below one group's measured value, and the barrier for holes is 1.77 eV above one group's measured value. In the check's HfO₂ on Si, the insulator's conduction edge over the channel's valence edge is 0.65 eV below the median of 3 series of measurements (whose values span 0.1 eV), and the barrier for holes is 1.12 eV above the median of 6 series of measurements (whose values span 0.6 eV). In the check's Hf₀.₇Si₀.₃O₂ on Si, the insulator's conduction edge over the channel's valence edge is 0.37 eV below the median of 2 series of measurements (whose values span 0.5 eV), and the barrier for holes is 1.20 eV above the median of 2 series of measurements (whose values span 0.6 eV). In the check's Hf₀.₉Si₀.₁O₂ on Si, the insulator's conduction edge over the channel's valence edge is 0.25 eV below one group's measured value, and the barrier for holes is 0.63 eV above one group's measured value. In the check's ZrO₂ on Si, the insulator's conduction edge over the channel's valence edge is 0.57 eV below the median of 3 series of measurements (whose values span 1.0 eV), and the barrier for holes is 0.30 eV above the median of 3 series of measurements (whose values span 0.6 eV). Nitrogen moves the valence edge, and this design may miss by another amount.", "this_stack": {"electron_barrier_ev": 1.093, "hole_barrier_ev": 2.101, "r2scan_gap_at_one_k_point_ev": 0.782}, "mean_of_all_stacks": {"electron_barrier_ev": 1.124, "hole_barrier_ev": 2.072, "percent_with_a_gap": 80.0}, "partly_crystallised": false, "strongest_bragg_peak_of_the_cations": 0.33, "mean_atom_of_the_channel_faces": {"bonds_to_insulator_anions": 1.938, "bonds_to_insulator_cations": 0.062, "bonds_along_the_face": 0.0, "share_with_under_four_bonds": 0.062}, "largest_force_left_ev_angstrom": 0.166, "quench_ps": 13.8, "structure_from_learned_potential": {"lattice_angstrom": [[10.88, 0.0, 0.0], [0.0, 10.88, 0.0], [0.0, 0.0, 29.437]], "sites_fractional": [["Si", 0.0412, 0.0523, 0.4632], ["Si", 0.2512, 0.2508, 0.4525], ["Si", 0.9735, 0.497, 0.4704], ["Si", 0.2684, 0.7876, 0.4673], ["Si", 0.4798, 0.9908, 0.4612], ["Si", 0.7748, 0.2717, 0.4604], ["Si", 0.4625, 0.4459, 0.4632], ["Si", 0.7673, 0.7401, 0.4712], ["Si", 0.1154, 0.3869, 0.4185], ["Si", 0.3758, 0.1211, 0.41], ["Si", 0.1235, 0.8834, 0.4194], ["Si", 0.372, 0.6232, 0.4245], ["Si", 0.6198, 0.3669, 0.4156], ["Si", 0.8868, 0.134, 0.415], ["Si", 0.6338, 0.8722, 0.4237], ["Si", 0.8706, 0.6216, 0.4168], ["Si", 0.0045, 0.259, 0.3685], ["Si", 0.246, 0.9964, 0.3681], ["Si", 0.9993, 0.7509, 0.3724], ["Si", 0.2485, 0.5061, 0.3726], ["Si", 0.5013, 0.2468, 0.3672], ["Si", 0.7516, 0.9999, 0.373], ["Si", 0.5039, 0.7478, 0.3748], ["Si", 0.7464, 0.4981, 0.3703], ["Si", 0.125, 0.125, 0.3234], ["Si", 0.375, 0.375, 0.3234], ["Si", 0.125, 0.625, 0.3234], ["Si", 0.375, 0.875, 0.3234], ["Si", 0.625, 0.125, 0.3234], ["Si", 0.875, 0.375, 0.3234], ["Si", 0.625, 0.625, 0.3234], ["Si", 0.875, 0.875, 0.3234], ["Si", 0.0, 0.0, 0.2772], ["Si", 0.25, 0.25, 0.2772], ["Si", 0.0, 0.5, 0.2772], ["Si", 0.25, 0.75, 0.2772], ["Si", 0.5, 0.0, 0.2772], ["Si", 0.75, 0.25, 0.2772], ["Si", 0.5, 0.5, 0.2772], ["Si", 0.75, 0.75, 0.2772], ["Si", 0.125, 0.375, 0.231], ["Si", 0.375, 0.125, 0.231], ["Si", 0.125, 0.875, 0.231], ["Si", 0.375, 0.625, 0.231], ["Si", 0.625, 0.375, 0.231], ["Si", 0.875, 0.125, 0.231], ["Si", 0.625, 0.875, 0.231], ["Si", 0.875, 0.625, 0.231], ["Si", 0.0, 0.25, 0.1848], ["Si", 0.25, 0.0, 0.1848], ["Si", 0.0, 0.75, 0.1848], ["Si", 0.25, 0.5, 0.1848], ["Si", 0.5, 0.25, 0.1848], ["Si", 0.75, 0.0, 0.1848], ["Si", 0.5, 0.75, 0.1848], ["Si", 0.75, 0.5, 0.1848], ["Si", 0.125, 0.125, 0.1386], ["Si", 0.375, 0.375, 0.1386], ["Si", 0.125, 0.625, 0.1386], ["Si", 0.375, 0.875, 0.1386], ["Si", 0.625, 0.125, 0.1386], ["Si", 0.875, 0.375, 0.1386], ["Si", 0.625, 0.625, 0.1386], ["Si", 0.875, 0.875, 0.1386], ["Si", 0.998, 0.002, 0.0903], ["Si", 0.2477, 0.2512, 0.0895], ["Si", 0.9992, 0.5023, 0.0934], ["Si", 0.2557, 0.7497, 0.0897], ["Si", 0.5006, 0.9935, 0.0897], ["Si", 0.7497, 0.2488, 0.0944], ["Si", 0.4979, 0.4986, 0.0923], ["Si", 0.7515, 0.752, 0.0908], ["Si", 0.1174, 0.3822, 0.0445], ["Si", 0.3725, 0.1191, 0.0438], ["Si", 0.1279, 0.879, 0.0448], ["Si", 0.3836, 0.6202, 0.0418], ["Si", 0.6272, 0.3724, 0.0493], ["Si", 0.8682, 0.1314, 0.0448], ["Si", 0.6239, 0.8635, 0.04], ["Si", 0.8804, 0.6276, 0.046], ["Si", 0.9596, 0.2887, 0.999], ["Si", 0.2483, 0.9977, 0.9929], ["Si", 0.0225, 0.7367, 0.998], ["Si", 0.2278, 0.5236, 0.9975], ["Si", 0.5198, 0.2329, 0.0023], ["Si", 0.7232, 0.0239, 0.9986], ["Si", 0.5499, 0.6883, 0.9923], ["Si", 0.7535, 0.4954, 0.0031], ["Zr", 0.8845, 0.2139, 0.7258], ["N", 0.3505, 0.7429, 0.6514], ["O", 0.7339, 0.3433, 0.6816], ["N", 0.2461, 0.7135, 0.8726], ["O", 0.4669, 0.2982, 0.9579], ["N", 0.3534, 0.3389, 0.4847], ["Zr", 0.6219, 0.4383, 0.73], ["Zr", 0.9183, 0.0103, 0.6375], ["N", 0.2704, 0.4621, 0.9464], ["Hf", 0.1563, 0.3052, 0.8128], ["Hf", 0.9825, 0.7199, 0.6451], ["O", 0.7497, 0.5229, 0.7657], ["O", 0.9839, 0.5229, 0.9012], ["O", 0.2688, 0.0232, 0.6587], ["O", 0.022, 0.2161, 0.9575], ["N", 0.077, 0.6306, 0.7035], ["N", 0.4866, 0.379, 0.677], ["Hf", 0.0085, 0.7507, 0.542], ["Hf", 0.2048, 0.1801, 0.6285], ["O", 0.7627, 0.9856, 0.9468], ["Zr", 0.6208, 0.3513, 0.8339], ["N", 0.0045, 0.0858, 0.698], ["Hf", 0.8958, 0.1292, 0.833], ["Zr", 0.7104, 0.7679, 0.6978], ["Hf", 0.4024, 0.349, 0.5523], ["O", 0.5383, 0.4566, 0.5129], ["O", 0.7595, 0.2291, 0.8617], ["Zr", 0.6371, 0.0678, 0.5581], ["O", 0.3013, 0.5391, 0.688], ["O", 0.9879, 0.2484, 0.7827], ["O", 0.1585, 0.1449, 0.475], ["Hf", 0.8661, 0.8718, 0.9017], ["N", 0.2812, 0.1728, 0.7862], ["O", 0.4983, 0.7298, 0.9414], ["O", 0.7278, 0.4943, 0.8627], ["Hf", 0.1394, 0.8784, 0.8456], ["O", 0.7617, 0.7277, 0.8841], ["Zr", 0.1374, 0.4452, 0.6921], ["O", 0.525, 0.0734, 0.5038], ["O", 0.6129, 0.8768, 0.7408], ["O", 0.3572, 0.902, 0.7252], ["O", 0.331, 0.2081, 0.5827], ["O", 0.2353, 0.4545, 0.8521], ["O", 0.2059, 0.7673, 0.5182], ["O", 0.0396, 0.23, 0.8622], ["O", 0.5473, 0.0642, 0.6183], ["O", 0.8066, 0.0967, 0.5904], ["Zr", 0.4287, 0.9243, 0.6502], ["Zr", 0.2509, 0.7244, 0.7108], ["Hf", 0.9471, 0.9216, 0.7415], ["O", 0.687, 0.5223, 0.6006], ["O", 0.8883, 0.8048, 0.4952], ["O", 0.3138, 0.9138, 0.8151], ["Zr", 0.6397, 0.0766, 0.7525], ["O", 0.852, 0.389, 0.9826], ["Hf", 0.1165, 0.4803, 0.5742], ["O", 0.2082, 0.4006, 0.7556], ["O", 0.6993, 0.6568, 0.5112], ["O", 0.5205, 0.0234, 0.8023], ["O", 0.8541, 0.3942, 0.4845], ["N", 0.5122, 0.2253, 0.8658], ["O", 0.6161, 0.8097, 0.6419], ["O", 0.6668, 0.8925, 0.5519], ["O", 0.3772, 0.9023, 0.5855], ["Hf", 0.4636, 0.8443, 0.786], ["N", 0.1293, 0.6373, 0.9766], ["N", 0.8334, 0.0562, 0.7708], ["Zr", 0.6702, 0.7252, 0.577], ["O", 0.0753, 0.3229, 0.5431], ["N", 0.4857, 0.4865, 0.8685], ["O", 0.3818, 0.8832, 0.4774], ["O", 0.9964, 0.0056, 0.8795], ["Hf", 0.3189, 0.736, 0.5809], ["O", 0.9943, 0.5388, 0.804], ["Zr", 0.3771, 0.844, 0.9047], ["N", 0.4971, 0.7351, 0.8455], ["Zr", 0.9435, 0.1999, 0.5511], ["O", 0.686, 0.2674, 0.7702], ["N", 0.655, 0.5824, 0.9703], ["O", 0.2644, 0.2242, 0.8805], ["Zr", 0.8873, 0.5955, 0.8548], ["N", 0.4929, 0.1448, 0.7121], ["O", 0.1224, 0.8684, 0.7122], ["Hf", 0.3806, 0.3603, 0.9031], ["O", 0.135, 0.679, 0.595], ["O", 0.487, 0.4017, 0.7766], ["O", 0.9855, 0.7704, 0.8594], ["O", 0.8638, 0.7571, 0.7583], ["O", 0.0128, 0.8767, 0.6031], ["O", 0.9509, 0.8091, 0.9574], ["Zr", 0.8333, 0.4569, 0.6409], ["N", 0.2379, 0.9854, 0.8898], ["Hf", 0.2094, 0.0361, 0.7278], ["Zr", 0.5888, 0.2154, 0.6586], ["O", 0.0003, 0.5205, 0.6269], ["O", 0.3382, 0.8931, 0.9698], ["O", 0.8447, 0.348, 0.5839], ["O", 0.2291, 0.2228, 0.6967], ["O", 0.5794, 0.2936, 0.5778], ["O", 0.7633, 0.9947, 0.8613], ["O", 0.0831, 0.9712, 0.7884], ["O", 0.5787, 0.6099, 0.6995], ["Hf", 0.3742, 0.2865, 0.7345], ["O", 0.8255, 0.6193, 0.6772], ["O", 0.7421, 0.2203, 0.5131], ["O", 0.7365, 0.1144, 0.6888], ["O", 0.3073, 0.4961, 0.5744], ["N", 0.8686, 0.8611, 0.6771], ["O", 0.863, 0.7035, 0.5875], ["Zr", 0.9214, 0.5813, 0.7452], ["O", 0.1628, 0.362, 0.6308], ["O", 0.9721, 0.0478, 0.5122], ["N", 0.0209, 0.5692, 0.5187], ["O", 0.4887, 0.6538, 0.5842], ["O", 0.4953, 0.9873, 0.8919], ["O", 0.0435, 0.1308, 0.6026], ["Hf", 0.361, 0.6002, 0.8315], ["Zr", 0.6421, 0.0982, 0.8963], ["Hf", 0.1221, 0.1268, 0.9111], ["O", 0.9514, 0.4008, 0.706], ["Hf", 0.1561, 0.5729, 0.909], ["O", 0.3514, 0.6852, 0.7696], ["Zr", 0.6035, 0.6243, 0.8925], ["Hf", 0.6992, 0.4084, 0.5466], ["O", 0.6206, 0.1308, 0.9784], ["Zr", 0.4567, 0.5634, 0.6513], ["Hf", 0.3721, 0.0897, 0.8439]]}, "structure_after_r2scan": {"lattice_angstrom": [[10.88, 0.0, 0.0], [0.0, 10.88, 0.0], [0.0, 0.0, 29.437]], "sites_fractional": [["Si", 0.0445, 0.052, 0.4623], ["Si", 0.2535, 0.2505, 0.4518], ["Si", 0.9708, 0.4979, 0.4691], ["Si", 0.2693, 0.7866, 0.4662], ["Si", 0.4804, 0.9898, 0.4597], ["Si", 0.776, 0.2716, 0.46], ["Si", 0.4661, 0.4464, 0.462], ["Si", 0.766, 0.7436, 0.47], ["Si", 0.1155, 0.3872, 0.4191], ["Si", 0.3767, 0.1215, 0.4094], ["Si", 0.1239, 0.8823, 0.419], ["Si", 0.3737, 0.6231, 0.4241], ["Si", 0.6207, 0.3658, 0.4149], ["Si", 0.8891, 0.1344, 0.4149], ["Si", 0.6343, 0.8738, 0.4229], ["Si", 0.8694, 0.623, 0.4162], ["Si", 0.0056, 0.2599, 0.3682], ["Si", 0.2465, 0.9966, 0.3678], ["Si", 0.9991, 0.7513, 0.3718], ["Si", 0.2489, 0.5056, 0.3724], ["Si", 0.5015, 0.2465, 0.3666], ["Si", 0.7526, 0.0008, 0.3726], ["Si", 0.5041, 0.7483, 0.3741], ["Si", 0.747, 0.4978, 0.3697], ["Si", 0.125, 0.125, 0.3234], ["Si", 0.375, 0.375, 0.3234], ["Si", 0.125, 0.625, 0.3234], ["Si", 0.375, 0.875, 0.3234], ["Si", 0.625, 0.125, 0.3234], ["Si", 0.875, 0.375, 0.3234], ["Si", 0.625, 0.625, 0.3234], ["Si", 0.875, 0.875, 0.3234], ["Si", 0.0, 0.0, 0.2772], ["Si", 0.25, 0.25, 0.2772], ["Si", 0.0, 0.5, 0.2772], ["Si", 0.25, 0.75, 0.2772], ["Si", 0.5, 0.0, 0.2772], ["Si", 0.75, 0.25, 0.2772], ["Si", 0.5, 0.5, 0.2772], ["Si", 0.75, 0.75, 0.2772], ["Si", 0.125, 0.375, 0.231], ["Si", 0.375, 0.125, 0.231], ["Si", 0.125, 0.875, 0.231], ["Si", 0.375, 0.625, 0.231], ["Si", 0.625, 0.375, 0.231], ["Si", 0.875, 0.125, 0.231], ["Si", 0.625, 0.875, 0.231], ["Si", 0.875, 0.625, 0.231], ["Si", 0.0, 0.25, 0.1848], ["Si", 0.25, 0.0, 0.1848], ["Si", 0.0, 0.75, 0.1848], ["Si", 0.25, 0.5, 0.1848], ["Si", 0.5, 0.25, 0.1848], ["Si", 0.75, 0.0, 0.1848], ["Si", 0.5, 0.75, 0.1848], ["Si", 0.75, 0.5, 0.1848], ["Si", 0.125, 0.125, 0.1386], ["Si", 0.375, 0.375, 0.1386], ["Si", 0.125, 0.625, 0.1386], ["Si", 0.375, 0.875, 0.1386], ["Si", 0.625, 0.125, 0.1386], ["Si", 0.875, 0.375, 0.1386], ["Si", 0.625, 0.625, 0.1386], ["Si", 0.875, 0.875, 0.1386], ["Si", 0.9967, 0.004, 0.0914], ["Si", 0.2449, 0.2533, 0.0906], ["Si", 0.9984, 0.5034, 0.0929], ["Si", 0.2575, 0.7466, 0.0905], ["Si", 0.503, 0.9913, 0.0904], ["Si", 0.7492, 0.2487, 0.0943], ["Si", 0.4979, 0.4986, 0.0922], ["Si", 0.7516, 0.7516, 0.0905], ["Si", 0.1172, 0.3828, 0.0442], ["Si", 0.3775, 0.1269, 0.0463], ["Si", 0.117, 0.8697, 0.0471], ["Si", 0.3822, 0.618, 0.0409], ["Si", 0.6274, 0.3732, 0.0488], ["Si", 0.8675, 0.13, 0.0448], ["Si", 0.6238, 0.8625, 0.0389], ["Si", 0.8782, 0.6271, 0.0446], ["Si", 0.9615, 0.2852, 0.0004], ["Si", 0.2765, 0.9659, 0.0106], ["Si", 0.0171, 0.7353, 0.9959], ["Si", 0.2244, 0.5243, 0.9971], ["Si", 0.5208, 0.2359, 0.0019], ["Si", 0.7231, 0.024, 0.9988], ["Si", 0.5472, 0.6878, 0.9918], ["Si", 0.7542, 0.4925, 0.0019], ["Zr", 0.8841, 0.21, 0.7252], ["N", 0.3444, 0.7376, 0.649], ["O", 0.7401, 0.3352, 0.6823], ["N", 0.2404, 0.7165, 0.8724], ["O", 0.4638, 0.2974, 0.9574], ["N", 0.3578, 0.3394, 0.483], ["Zr", 0.6235, 0.4267, 0.73], ["Zr", 0.9171, 0.0078, 0.6375], ["N", 0.2648, 0.4626, 0.9457], ["Hf", 0.1493, 0.3115, 0.8118], ["Hf", 0.9866, 0.7221, 0.6464], ["O", 0.7532, 0.5114, 0.7657], ["O", 0.9765, 0.5295, 0.9012], ["O", 0.2746, 0.0203, 0.6531], ["O", 0.0334, 0.2055, 0.9612], ["N", 0.078, 0.6255, 0.704], ["N", 0.4949, 0.3821, 0.6738], ["Hf", 0.0059, 0.7536, 0.5415], ["Hf", 0.2109, 0.1821, 0.6245], ["O", 0.7642, 0.9883, 0.9468], ["Zr", 0.6174, 0.3544, 0.8345], ["N", 0.0056, 0.0802, 0.6985], ["Hf", 0.8818, 0.1384, 0.8325], ["Zr", 0.7098, 0.7617, 0.6998], ["Hf", 0.4038, 0.3554, 0.5506], ["O", 0.5427, 0.4567, 0.5118], ["O", 0.7521, 0.2371, 0.8654], ["Zr", 0.6376, 0.0667, 0.5573], ["O", 0.3061, 0.5375, 0.6898], ["O", 0.9828, 0.2486, 0.7823], ["O", 0.1631, 0.1426, 0.474], ["Hf", 0.8612, 0.8764, 0.8998], ["N", 0.2762, 0.1752, 0.7873], ["O", 0.4926, 0.7299, 0.9412], ["O", 0.7247, 0.4987, 0.8625], ["Hf", 0.1378, 0.8784, 0.8459], ["O", 0.7572, 0.7324, 0.8839], ["Zr", 0.142, 0.4454, 0.6892], ["O", 0.5297, 0.0697, 0.5024], ["O", 0.6113, 0.8736, 0.7423], ["O", 0.3449, 0.8985, 0.7275], ["O", 0.3325, 0.2099, 0.5773], ["O", 0.2307, 0.4594, 0.8518], ["O", 0.2063, 0.7632, 0.5168], ["O", 0.0268, 0.2405, 0.8616], ["O", 0.5453, 0.0615, 0.6173], ["O", 0.8064, 0.0969, 0.5907], ["Zr", 0.4286, 0.9132, 0.6426], ["Zr", 0.2494, 0.7223, 0.71], ["Hf", 0.9455, 0.9136, 0.7412], ["O", 0.6945, 0.5196, 0.6], ["O", 0.888, 0.8065, 0.4938], ["O", 0.3209, 0.9126, 0.8237], ["Zr", 0.6399, 0.0718, 0.7529], ["O", 0.8544, 0.3845, 0.9817], ["Hf", 0.1099, 0.479, 0.5715], ["O", 0.2037, 0.3963, 0.7541], ["O", 0.6957, 0.6639, 0.5103], ["O", 0.5137, 0.0262, 0.8012], ["O", 0.8506, 0.3973, 0.4829], ["N", 0.5067, 0.2277, 0.866], ["O", 0.6092, 0.7955, 0.6433], ["O", 0.6703, 0.8918, 0.5549], ["O", 0.3895, 0.8804, 0.5796], ["Hf", 0.4589, 0.8465, 0.7859], ["N", 0.1277, 0.6389, 0.976], ["N", 0.8371, 0.0492, 0.7709], ["Zr", 0.6726, 0.7201, 0.5769], ["O", 0.0737, 0.3193, 0.541], ["N", 0.4829, 0.4871, 0.868], ["O", 0.3806, 0.8846, 0.4759], ["O", 0.9893, 0.0116, 0.8733], ["Hf", 0.317, 0.7146, 0.5788], ["O", 0.9943, 0.5341, 0.8047], ["Zr", 0.3775, 0.8455, 0.9016], ["N", 0.4916, 0.7373, 0.847], ["Zr", 0.9442, 0.1953, 0.551], ["O", 0.6928, 0.259, 0.7729], ["N", 0.6529, 0.5817, 0.9696], ["O", 0.256, 0.2305, 0.8789], ["Zr", 0.8829, 0.5997, 0.8536], ["N", 0.4974, 0.1504, 0.7133], ["O", 0.1148, 0.8597, 0.6981], ["Hf", 0.3757, 0.3629, 0.9029], ["O", 0.1296, 0.6775, 0.5937], ["O", 0.4882, 0.3921, 0.7763], ["O", 0.981, 0.774, 0.8581], ["O", 0.8613, 0.7483, 0.7578], ["O", 0.0095, 0.8783, 0.6019], ["O", 0.9511, 0.8131, 0.9552], ["Zr", 0.8374, 0.4531, 0.6411], ["N", 0.2283, 0.9899, 0.893], ["Hf", 0.2004, 0.0278, 0.7197], ["Zr", 0.5904, 0.2114, 0.6582], ["O", 0.0047, 0.5159, 0.6278], ["O", 0.3411, 0.8939, 0.9708], ["O", 0.8487, 0.3463, 0.5836], ["O", 0.2339, 0.2165, 0.6936], ["O", 0.5799, 0.2915, 0.5766], ["O", 0.7548, 0.0026, 0.8613], ["O", 0.1005, 0.9412, 0.781], ["O", 0.5832, 0.6051, 0.705], ["Hf", 0.3686, 0.2798, 0.7368], ["O", 0.8287, 0.616, 0.6772], ["O", 0.747, 0.218, 0.5127], ["O", 0.7371, 0.1086, 0.689], ["O", 0.2963, 0.5043, 0.5651], ["N", 0.8636, 0.8588, 0.6769], ["O", 0.864, 0.7028, 0.5876], ["Zr", 0.923, 0.5707, 0.7449], ["O", 0.1759, 0.3642, 0.6278], ["O", 0.9774, 0.0459, 0.5118], ["N", 0.0155, 0.5697, 0.5178], ["O", 0.4904, 0.6359, 0.5859], ["O", 0.4917, 0.9924, 0.8929], ["O", 0.0442, 0.133, 0.604], ["Hf", 0.3576, 0.6034, 0.8319], ["Zr", 0.6365, 0.1042, 0.8985], ["Hf", 0.1107, 0.1351, 0.9065], ["O", 0.9563, 0.3952, 0.705], ["Hf", 0.1501, 0.5748, 0.9085], ["O", 0.349, 0.6853, 0.7705], ["Zr", 0.6017, 0.624, 0.8938], ["Hf", 0.7009, 0.404, 0.5467], ["O", 0.6198, 0.1315, 0.9789], ["Zr", 0.467, 0.5662, 0.6542], ["Hf", 0.3685, 0.0953, 0.8446]]}, "definitions": "The barrier for holes is the channel's valence edge less the insulator's, and that for electrons is the insulator's conduction edge less the channel's. By our own rule, the glass's valence edge passes over one filled level for every 20 anions, which in oxides usually puts it 0.2 to 0.7 eV under the highest, and with nitrogen can put it further. Its conduction edge passes over up to as many empty levels that are spread over fewer than ten atoms.", "run_times": ["r²SCAN and HSE06 on the channel's crystal in our DFT code (8 atoms): 26 s on 16 vCPUs (Intel Xeon).", "melt, quench and vibrations of the glass with PET-MAD, 6 runs (101 atoms): 2,020 to 2,096 s each on 4 vCPUs (AMD EPYC).", "r²SCAN relaxation of the glass in our DFT code, 6 runs (101 atoms): 279 to 682 s each on 16 vCPUs (AMD EPYC, Intel Xeon).", "levels of the glass in our DFT code, once with HSE06 and twice with dielectric-dependent PBE0, 6 runs (101 atoms): 320 to 596 s each on 16 vCPUs (AMD EPYC, Intel Xeon).", "melt and quench of the insulator on the channel with PET-MAD, 10 runs (215 atoms): 489 to 1,120 s each on 16 vCPUs (AMD EPYC, Intel Xeon).", "r²SCAN relaxation of the stack in our DFT code, 10 runs (215 atoms): 120 to 419 s each on 16 vCPUs (AMD EPYC)."]}